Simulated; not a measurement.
{"formula": "HfTiO4", "space_group": "P-1", "property": "point defect", "of": {"defect": "Nb on Hf's site"}, "method": {"name": "r²SCAN supercell at one k-point, searched from several starting structures in PBEsol, relaxed in VASP, given its energies by single points in our DFT code, corrected for its size, and set against HSE06's band edges, with VASP's changes of energy in a larger supercell of 192 atoms", "program": "VASP 6.6.1 for the supercells' structures, with our DFT code for their energies, our DFT code for the band edges and the permittivity, and pydefect 0.10.1 for the correction", "known_error": "Twenty donors' levels were 0.15 eV from measured ones on average, but the seven deeper than 0.1 eV were 0.4 off and the worst 1.4; formation energies were 0.5 eV off for Schottky and Frenkel pairs, nearly all in halides, and a like calculation of neutral oxygen vacancies was 0.8 eV off; those tests had no larger supercell. All those tests but the oxygen vacancies' had VASP's energies for the supercells, and not our DFT code's. The cells weren't relaxed again in our DFT code, which would usually change the energies only slightly. A capture's relaxation and emission peak are more sensitive to that."}, "notes": ["Charges from +1 to −1 were calculated, in a supercell of 96 atoms whose images lie 10.7 Å apart. There, at one mean-value k-point, away from Γ, VASP relaxed 22 defect structures with PBEsol, and then, with r²SCAN, the best at each charge that the defect held. A relaxation stops, often at its first step in the second functional, once it is predicted to gain under 4 meV more in the first or 8 meV in the second, and that gain is counted. One that runs out of steps may have up to 50 meV left. The size correction (after Kumagai and Oba) uses a static permittivity of 18 to 30 by axis.", "Where Nb has a partly filled d or f shell, its levels are less sure, since r²SCAN misplaces such a shell.", "The remaining notes are on the crystal's structure and ground state.", "In a wide-gap oxide of Ti, V, Nb, Ta, Mo or W, the gap in r²SCAN is typically 0 to 15% below the measured edge of absorption, by our tests."], "caution": "Some of these results are doubtful; see the notes after them.", "values": {"host_band_gap_eV": 4.92, "stable_charges": [1, 0, -1], "transition_levels": [{"charges": "+1/0", "above_valence_band_eV": 3.94, "below_conduction_band_eV": 0.98}, {"charges": "0/-1", "above_valence_band_eV": 4.22, "below_conduction_band_eV": 0.69}], "formation_energy_with_fermi_level_at_valence_band_top_eV": {"+1": -3.36, "0": 0.58, "-1": 4.8}, "formation_energy_with_fermi_level_in_mid_gap_eV": -0.9, "growth_for_these_energies": {"favours_the_defect": "most", "chemical_potentials_from_elements_at_0_K_eV": {"Nb": -2.4, "Hf": -5.24}, "in_equilibrium_with": ["the phases into which the crystal would decompose, in its place", "solid HfO₂ from the Materials Project", "solid TiO₂ from the Materials Project", "solid Ti₁₅NbO₃₂ from the Materials Project"]}, "unpaired_electrons": {"+1": 0, "0": 1, "-1": 2}, "capture_of_a_carrier": {"charge_before": 0, "captures": "hole", "zero_phonon_line_eV": 3.94, "relaxation_energy_eV": 0.63, "mean_phonon_energy_meV": 79, "huang_rhys_factor": 8.0, "classical_barrier_to_nonradiative_capture_eV": 4.33, "emission_peak_if_radiative_eV": 3.3, "emission_width_at_300_K_eV": 0.55}}, "structure": {"cell": {"a": 4.88, "b": 5.021, "c": 5.354, "alpha": 94.65, "beta": 92.22, "gamma": 94.22}, "sites": [["Hf", "2i", 0.0248, 0.2801, 0.2184], ["Ti", "2i", 0.473, 0.2427, 0.6911], ["O", "2i", 0.218, 0.0831, 0.8826], ["O", "2i", 0.2474, 0.5915, 0.0779], ["O", "2i", 0.2557, 0.524, 0.5628], ["O", "2i", 0.291, 0.0434, 0.3849]], "relaxed_in": "r²SCAN", "starting_structure": "an ordered model of a disordered alloy, made by putting other elements into a structure from the Materials Project or the Crystallography Open Database and relaxing it with the learned potential PET-OMat"}, "ground_state": {"method": "r²SCAN", "program": "our DFT code", "energy_above_hull_meV_per_atom": 16, "magnetic_order": "none"}, "notes_on_the_results": {"notes": ["Aligned by the mean electrostatic potential, HSE06's valence-band top lies 0.67 eV below r²SCAN's, and its conduction-band bottom 0.63 eV above r²SCAN's, whose gap is 3.61 eV with the supercell's settings. These values leave out spin–orbit coupling, which hardly changes the ground state's gap. Unless it is said below, a deep level stays put while those edges move, so its depth changes by that edge's shift.", "The formation energies and levels are from single points in our DFT code with r²SCAN, at the same k-point, on the structures that VASP relaxed: the perfect cell's and the defect's at charges of +1, 0 and −1. The elements' energies are our DFT code's too, as the chemical potentials are. The structures, the spins, the orbitals that decide which states count, the changes in the larger supercell and the relaxation that follows a capture are VASP's. So are r²SCAN's own gap and band edges above, and the energy by which the perfect crystal traps a carrier, which therefore compares only roughly with the energies here.", "With r²SCAN, VASP also relaxed the states that are stable or nearly so in a larger supercell, of 192 atoms whose images lie 13.5 Å apart, and corrected them likewise. That changed their energies by +0.01 eV at +1, 0.00 eV at 0 and +0.01 eV at −1. The results include those changes, while the structures, the relaxation that follows a capture and any other state's energy are the first cell's. Counting from the valence-band top, the first cell alone gave (+1/0) at 3.95 eV; (0/−1) at 4.22 eV.", "At a charge of +1, it has 7 O at 1.96 to 2.29 Å, where Hf had 7 O at 2.05 to 2.33 Å. At a charge of 0, with one unpaired electron and 62% of the atoms' spin on one Nb, it has 7 O at 2.01 to 2.32 Å, where Hf had 7 O at 2.05 to 2.33 Å. At a charge of −1, with two unpaired electrons and 48% of the atoms' spin on one Nb, it has 7 O at 2.04 to 2.33 Å, where Hf had 7 O at 2.05 to 2.33 Å.", "These energies put the crystal 16 meV per atom above its competing phases of other formulas, which is within the functional's error, so it is taken as level with them, which narrows the chemical potentials' range or fixes them.", "At a charge of 0 the defect can capture a hole from the valence-band top, which frees 3.94 eV. The atoms then move, by 1.4 amu^½ Å in mass-weighted distance, and give 0.63 eV to phonons, so the emission peaks at 3.30 eV. Of that relaxation, 0.27 eV is the correction for the cell's size, mostly for the ions' polarisation beyond it. The motion and its forces are only those within the cell. By the forces that set off that motion, the phonons' mean energy is 79 meV, and so the Huang–Rhys factor is 8.0. That makes the band 0.52 eV wide at half its height in the cold, and 0.55 eV at 300 K. The two states' parabolas cross 4.3 eV up, which is the classical barrier to capture without light. Any error in HSE06's gap passes into these energies. Stiff modes rule the phonons' mean energy, so the Huang–Rhys factor is a lower bound. This isn't the light of a transition within Nb's own d or f shells, which wasn't calculated. The hole is taken from its band's edge, though by this method it first traps itself in this crystal, by 0.48 eV, which would lower the zero-phonon line by as much. In our tests in GaN, this method's emission peaks were 0.15 to 0.9 eV too low.", "O₂ is taken as no richer than at 1000 K and 1 bar, and all else is at 0 K. With the Fermi level less than 3.36 eV above the valence-band top, or less than 0.11 eV below the conduction-band bottom, its energy is below zero, so it would form until it had pushed the Fermi level back.", "By this method, the last electron at a charge of −1 is bound hardly more deeply, if at all, than one that traps itself in the perfect crystal, which gains 0.62 eV with its self-interaction avoided. So it may belong or pass to the host, and that charge may not be stable. Each charge's spin was chosen at a k-point that splits degenerate levels, and in PBEsol unless another came close there, so a higher one may be the true one. Only the nearest neighbours are listed, so longer bonds may be left out. In such a compound of Ti, HSE06's gap may be too wide as well as too narrow, and the levels' depths err with it. The edges' error also passes into the formation energies of charged states, and of those with a shallow or localised carrier."]}, "run_times": {"this_property": ["Our DFT code, r²SCAN single point, 5 runs: from 9 s (12 atoms, 80 k-points) to 2.0 min (96 atoms, 1 k-point, spin-polarised, charged cell) on 4 vCPUs (Intel Xeon), summing to 6.3 min.", "Our DFT code, HSE06 single point with band energies (12 atoms, 48 k-points, bands at 8 k-points): 93 s on 16 vCPUs (AMD EPYC).", "Our DFT code, r²SCAN single point with band energies (12 atoms, 160 k-points, bands at 4 k-points): 17 s on 4 vCPUs (Intel Xeon 6975P-C).", "Our DFT code, r²SCAN DFPT Γ-point phonons, permittivity and Born charges with their ground state (12 atoms, 80 k-points, further k-points of its own for the field's response): 1.7 min on 4 vCPUs (Intel Xeon Platinum 8488C).", "pydefect, finite-size charge corrections, 26 runs: 2 to 3 s each on 4 vCPUs, summing to 57 s.", "Its runs, timed or not, include those on the perfect crystal, and any on an element, but not those behind its hull of competing phases."]}}